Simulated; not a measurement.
{"formula": "TlPbBr3", "space_group": "R3c", "property": "electric field gradients and quadrupole couplings", "method": {"name": "r²SCAN+rVV10", "program": "dft", "known_error": "In our tests on 74 crystals, 83 quadrupole couplings of various elements lay typically 10% from the measured ones, and within 25% four times in five, though small ones can be far off."}, "notes": ["The gradients are for atoms at rest. Vzz is the tensor's principal value of largest size. A coupling is the size of eQVzz/h, for the isotope's tabulated quadrupole moment Q (Stone, IAEA, INDC(NDS)-0833, 2021).", "Spin–orbit coupling is left out, which can move the gradients at and beside Tl and Pb. In our tests it moved some heavy elements' by next to nothing, and Bi's in Bi₂Se₃ by over half.", "We haven't compared a gradient at Tl and Pb with measurement, so the known error doesn't cover it.", "The remaining notes are on the crystal's structure and ground state.", "Without spin–orbit coupling, the gap in r²SCAN+rVV10 of a halide of Tl or Pb is typically about 10% too narrow.", "With spin–orbit coupling a gap in r²SCAN+rVV10 is usually too narrow, so it needn't be nearer the real one than the gap without."], "caution": "The crystal's structure or ground state is in some doubt; see the notes after the results.", "values": {"sites": {"Tl": {"Vzz_1e21_V_per_m2": 4.26, "asymmetry": 0.0}, "Pb": {"Vzz_1e21_V_per_m2": 2.67, "asymmetry": 0.0}, "Br": {"Vzz_1e21_V_per_m2": 14.8, "asymmetry": 0.18, "Vzz_axis": "at 18° to its shortest bond (to Pb)", "isotope": "79Br", "quadrupole_coupling_size_MHz": 111, "highest_NQR_line_MHz": 55.5}}}, "structure": {"cell": {"a": 8.171, "c": 19.296}, "sites": [["Tl", "6a", 0, 0, 0], ["Pb", "6a", 0, 0, 0.2229], ["Br", "18b", 0.0734, 0.361, 0.2933]], "relaxed_in": "r²SCAN+rVV10", "starting_structure": "a calculated one from the Alexandria database"}, "ground_state": {"method": "r²SCAN+rVV10", "program": "dft", "energy_above_hull_meV_per_atom": 60, "magnetic_order": "none"}, "notes_on_the_results": {"notes": ["By Löwdin's projections, Br's p orbital along the axis of Vzz holds 1.69 electrons, and the two across it 1.85 each on average. These counts move charge from anions to cations, so they compare only between sites with like neighbours, and to about 0.03 electron. In our tests an imbalance of under 0.2 electron followed the gradient poorly.", "The remaining notes are on the crystal's structure and ground state.", "Another structure of this formula, one built by analogy in space group Cmcm, lies 43 meV per atom below the crystal."]}, "run_times": {"this_property": ["r²SCAN+rVV10 single point with electric field gradients (10 atoms, 5×5×5 k-mesh): 46 s on 4 vCPUs (Intel Xeon).", "r²SCAN+rVV10 single point (10 atoms, 5×5×5 k-mesh): 51 s on 4 vCPUs (Intel Xeon).", "Together these used 6.5 vCPU-minutes."]}}